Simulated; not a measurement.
{"formula": "Sc2CuZn2", "space_group": "C2/m", "property": "plasma frequency and Fermi velocity", "method": {"name": "r²SCAN", "program": "The DFT code and BoltzTraP2 26.3.1", "known_error": "In our tests on 28 metals, its plasma frequencies missed the measured ones by 13% in the median and were mostly too high, most of all in the magnets Fe and FeSn, at 1.7 and 2.6 times the measured."}, "notes": ["BoltzTraP2 interpolated the bands from 946 irreducible k-points. The sums over the Fermi surface are at 300 K, without spin–orbit coupling. The plasma frequency is Drude's, unscreened. All electrons are taken to have one mean free path λ, which isn't calculated. Correlations that make electrons heavier are left out."], "values": {"plasma_frequency_eV": 3.4, "rms_fermi_velocity_1e5_m_per_s": 3.32, "resistivity_times_mean_free_path_1e-16_ohm_m2": 15.6, "lowest_plasma_frequency_eV": 2.37, "highest_plasma_frequency_eV": 4.56, "resistivity_times_mean_free_path_along_best_axis_1e-16_ohm_m2": 9.38, "resistivity_times_mean_free_path_along_worst_axis_1e-16_ohm_m2": 28.9}, "structure": {"cell": {"a": 10.148, "b": 3.469, "c": 10.68, "beta": 111.29}, "sites": [["Sc", "4i", 0.0185, 0, 0.1749], ["Sc", "4i", 0.1939, 0, 0.6114], ["Cu", "4i", 0.309, 0, 0.1915], ["Zn", "4i", 0.335, 0, 0.96], ["Zn", "4i", 0.4669, 0, 0.6059]], "relaxed_in": "r²SCAN", "starting_structure": "a calculated one from the Alexandria database"}, "ground_state": {"method": "r²SCAN", "program": "dft", "energy_above_hull_meV_per_atom": 76, "magnetic_order": "none"}, "notes_on_the_results": {"notes": ["The plasma frequency is 4.56 eV along b, 2.86 along c and 2.37 normal to the bc plane, with a root mean square of 3.40. On their own k-mesh, these sums have 0.70 states per eV and atom at the Fermi level.", "The resistivity times λ is 9.38 × 10⁻¹⁶ Ω m² along b, 19.4 at 9° from c and 28.9 at 9° from the normal to the bc plane, with a harmonic mean of 15.6."]}, "run_times": {"this_property": ["r²SCAN single point with band energies, 5 runs (10 atoms, 288 k-points): from 9 s (bands at 132 k-points) to 27 s (bands at 946 k-points) on 16 vCPUs (AMD EPYC), summing to 79 s.", "BoltzTraP2, band interpolation and Boltzmann transport, 3 runs (10 atoms, 9 bands): from 3 s (132 irreducible k-points) to 7 s (946 irreducible k-points) on 4 vCPUs (AMD EPYC), summing to 13 s.", "Together these used 22 vCPU-minutes."]}}